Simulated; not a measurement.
{"formula": "CoP3", "space_group": "Im-3", "property": "relaxed structure and ground state", "method": {"name": "PBE0", "program": "dft", "in_general": "The crystal is relaxed with density functional theory in a plane-wave PAW code, using PBE0, a hybrid functional with a quarter of exact exchange, with spin. DFT starts from a learned potential's guess (PET-MAD or PET-OMat) where that lies near the starting structure, and from the starting structure too where the guess goes far. A few collinear magnetic orders are tried wherever a moment survives, and the relaxation keeps the starting symmetry unless such an order lowers it. All this is at 0 K, for perfectly ordered crystals, without zero-point energy, spin–orbit coupling, a Hubbard U or long-range dispersion forces. Here r²SCAN relaxes each crystal first and searches its magnetic orders. PBE0 then relaxes it again on a coarser k-mesh, and its energy is corrected to the usual mesh by the change that r²SCAN shows between the two. In HSE06, where we tested it, that leaves an error of about 2 meV per atom in an insulator, and up to 20 in a metal. Where both functionals give a crystal no moments and a gap of over 0.15 eV, and r²SCAN shows that the coarser mesh displaces its structure, that is corrected in the same way.", "caveats": ["The hcp Co that was compared keeps the crystal's symmetry. In our tests in HSE06, a state of its d orbitals with lower symmetry lay up to 0.11 eV per atom below that, though still above fcc Co.", "If this gap lies between the filled and the empty d levels of Co, a hybrid may overstate it, since in pyrite HSE06 sets such levels over 1 eV farther apart than GW does (Zhang and Jiang, 2021, Front. Chem. 9, 747972)."]}, "notes": ["The hcp Co that was compared keeps the crystal's symmetry. In our tests in HSE06, a state of its d orbitals with lower symmetry lay up to 0.11 eV per atom below that, though still above fcc Co."], "values": {"volume_Å3_per_atom": 14.02, "density_g_per_cm3": 4.5, "formation_energy_eV_per_atom": -0.49, "band_gap_eV": 0.65, "least_direct_gap_eV": 1.09, "magnetic_order": "none"}, "structure": {"cell": {"a": 7.655}, "sites": [["Co", "8c", 0.25, 0.25, 0.25], ["P", "24g", 0, 0.1452, 0.3491]], "relaxed_in": "PBE0", "starting_structure": "a measured one from the Crystallography Open Database", "before_relaxation": {"space_group": "Im-3", "cell": {"a": 7.711}, "sites": [["Co", "8c", 0.25, 0.25, 0.25], ["P", "24g", 0, 0.1451, 0.349]]}}, "measured": ["Measured at an unlisted temperature: a = 7.711 Å (Jeitschko et al., Zeitschrift für anorganische und allgemeine Chemie 626, 1112, 2000; COD 1526482). The relaxed volume is 2.2% smaller. In the measured cell, the relaxed fractional coordinates put every atom within 0.01 Å of its measured place."], "notes_on_the_results": {"notes": ["Relaxed CoP₃: space group Im-3, 16 atoms in the primitive cell, 14.02 Å³ per atom, 4.50 g/cm³", "Neighbours: Co has 6 P at 2.21 Å [CoP₆ octahedron, angles 84 to 96°]. P has 2 Co at 2.21 Å and 2 P at 2.22 and 2.31 Å. The shortest Co–Co distance is 3.83 Å.", "Formation energy: −0.490 eV per atom, from ferromagnetic fcc Co (space group Fm-3m; PBE0 puts this form 130 meV per atom lower than hcp Co) and black P (space group Cmce; measured enthalpies start from red P or else from white P, which lies higher).", "Magnetism: no moments. No lower state with moments came from a search in r²SCAN, or from a start with high spins in PBE0.", "r²SCAN had relaxed the crystal to 14.21 Å³ per atom.", "Band gap (PBE0): 0.65 eV, indirect, from Γ to H. The least direct gap is 1.09 eV, at Γ. If this gap lies between the filled and the empty d levels of Co, a hybrid may overstate it, since in pyrite HSE06 sets such levels over 1 eV farther apart than GW does (Zhang and Jiang, 2021, Front. Chem. 9, 747972). On this structure r²SCAN has no gap."]}, "run_times": {"this_calculation": ["r²SCAN single point, 7 runs (16 atoms): from 3 s (4×4×4 k-mesh) to 40 s (6×6×6 k-mesh, spin-polarised, light settings) on 4 vCPUs, summing to 94 s.", "r²SCAN relaxation (16 atoms, 6×6×6 k-mesh, 4 steps): 15 s on 4 vCPUs (AMD EPYC 9R45).", "PBE0 single point, 4 runs (16 atoms, 4×4×4 k-mesh): from 24 s to 2.1 min (spin-polarised) on 16 vCPUs, summing to 3.9 min.", "PBE0 relaxation (16 atoms, 4×4×4 k-mesh, 4 steps): 77 s on 16 vCPUs (AMD EPYC).", "r²SCAN single point with band energies, 2 runs (16 atoms, 6×6×6 k-mesh): 7 s (bands at 57 k-points) and 9 s (bands at 213 k-points) on 16 vCPUs.", "r²SCAN single point with band energies (16 atoms, 6×6×6 k-mesh, bands at 4 k-points): 5 s on 4 vCPUs (AMD EPYC).", "PBE0 single point with band energies (16 atoms, 4×4×4 k-mesh, bands at 1 k-point): 29 s on 16 vCPUs (AMD EPYC).", "Together these used 1.7 vCPU-hours."]}}